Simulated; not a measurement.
{"formula": "AuAlTe2", "space_group": "P4_2/m", "property": "band gap under pressure", "method": {"name": "r²SCAN+rVV10, from cells of slightly less and more volume with the shape and atoms relaxed, at 0 K", "program": "dft", "known_error": "In our tests of r²SCAN on nine mostly stiff crystals without moments, the gap's dE/d ln V was on average 1.0 eV from the measured one and its dE/dP 7 meV per GPa, though a soft crystal's error per GPa can be many times that."}, "notes": ["The slopes leave out spin–orbit coupling, which can change them.", "The remaining notes are on the crystal's structure and ground state.", "The gap in r²SCAN+rVV10 is typically 20 to 30% too narrow, by our tests."], "values": {"gap_slope_with_pressure_meV_per_GPa": -281, "gap_slope_with_log_volume_eV": 4.09, "least_direct_gap_slope_with_log_volume_eV": 2.44, "hydrostatic_bulk_modulus_GPa": 14.6}, "structure": {"cell": {"a": 6.32, "c": 6.654}, "sites": [["Au", "2c", 0, 0.5, 0], ["Al", "2e", 0, 0, 0.25], ["Te", "4j", 0.2675, 0.19, 0]], "relaxed_in": "r²SCAN+rVV10", "starting_structure": "a calculated one from the Alexandria database"}, "ground_state": {"method": "r²SCAN+rVV10", "program": "dft", "energy_above_hull_meV_per_atom": 64, "band_gap_eV": 2.01, "band_gap_with_spin_orbit_eV": 1.94, "magnetic_order": "none"}, "notes_on_the_results": {"notes": ["With 2% less and more volume (steps of 0.02 in ln V), and the shape and atoms relaxed, the pressure changes by +0.31 and −0.28 GPa, which is a bulk modulus of 14.6 GPa. Each 1% of volume changes a by 0.37% and c by 0.26%.", "The r²SCAN+rVV10 gap changes by −84 meV when squeezed and by +80 meV when stretched, so dE/d ln V is 4.09 eV and dE/dP is −280.8 meV per GPa.", "The least direct gap changes by −50 meV when squeezed and by +48 meV when stretched, so its dE/d ln V is 2.44 eV and its dE/dP is −167.2 meV per GPa.", "The remaining notes are on the crystal's structure and ground state.", "Another structure of this formula, one from OQMD in space group Ibam, lies 56 meV per atom below the crystal."]}, "run_times": {"this_property": ["r²SCAN+rVV10 relaxation in a fixed cell, 7 runs (8 atoms, 144 k-points): from 5 s (3 steps) to 17 s (4 steps) on 16 vCPUs, summing to 56 s.", "r²SCAN+rVV10 single point with band energies, 3 runs (8 atoms, 36 k-points, bands at 34 k-points): 11 to 13 s each on 4 vCPUs (Intel Xeon), summing to 37 s.", "Together these used 17 vCPU-minutes."]}}